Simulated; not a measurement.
{"subject": "Diffusion of one O adatom on monolayer 1T-HfS₂", "series": ["Adatoms on monolayer 1T-HfS₂, in which the adatom changes", "O adatoms on free-standing monolayers, in which the monolayer changes"], "substrate": "The cell has Hf₁₆S₃₂ and one adatom, in 14.53 × 14.53 Å at 60°, and is 18.4 Å high. The sheet is free-standing, with no atom held, and its unstrained r²SCAN+rVV10 lattice constant is 3.634 Å. The clean slab was relaxed in each semilocal method, also from one random shake, which found nothing lower by over 0.02 eV.", "method": {"r²SCAN+rVV10": "Plane-wave PAW in the DFT code, with a cutoff of 570 eV (the middle of a smooth one), 2 × 2 k-points centred on Γ, Gaussian smearing of 0.01 eV extrapolated to zero, and a dipole correction. Spin is collinear, with a free moment. Each site and saddle is converged to 0.03 eV/Å on DFT's own forces, and each saddle's DFT curvature along its path is negative or nearly zero, unless a doubt says otherwise. Forces had an SCF tolerance of 1e-6 eV an atom, which is looser than the default. Each energy had the default, and the program's search for lower electronic states.", "rev-vdW-DF2": "Converged in the same way at its own lattice constant (-0.1%), with a cutoff of 510 eV. Its points began at r²SCAN+rVV10's, and it had no search of its own for other sites or paths.", "PBEsol": "Converged in the same way at its own lattice constant (-1.0%), with a cutoff of 510 eV. Its points began at r²SCAN+rVV10's, and it had no search of its own for other sites or paths.", "HSE06+D3(BJ)": "Single points on r²SCAN+rVV10's structures, at 510 eV, with the search for lower electronic states. D3 has its published weights, under which its coefficients can jump along a path, so the barriers are HSE06's without it. Only each route's highest saddle was repeated.", "search": "The learned potential PET-MAD-S v1.6.0, corrected to this case's 28 r²SCAN+rVV10 points, proposed the structures. From 8 unlike places it found 2 sites and traced 4 paths between sites. Exchange with the surface's atoms isn't covered. Every energy here is DFT's, but which sites a saddle joins, and the stability of each point in other directions, rest on that corrected potential.", "left_out": "The energies have no zero-point or thermal part, and no spin–orbit coupling. The cell is neutral, and the surface has no defects but those named."}, "known_errors": ["Against 87 measured barriers on flat faces, mostly of metals, r²SCAN+rVV10's median error is 26% (0.08 eV), more often too high than too low, which misses our mark of 20%. Between cases that share an adatom or a substrate and differ by over 0.1 eV, it has the right order in 169 of 186 pairs, with a mean error of 47% of the mean difference. The measurements have errors too, and those of different laboratories sometimes differ severalfold. Only 9 of them aren't on metals (Ge(001), Si(001), TiO2(110), graphene), and there the median error is 31% (0.09 eV), or 26% in PBEsol.", "Against 26 measured adsorption energies of metal atoms, nearly all on metals, r²SCAN+rVV10's median error is 26% (0.53 eV; always guessing the measured median gives 15%), and it binds too strongly in 21. That misses our mark of 10%.", "A harder search from other starts, begun on another potential, was made for 10 random cases of this sort. It changed 1 of 8 barriers by over 0.03 eV (+0.03 eV), and 1 more had a value in only one of the searches. Rearranged structures are only met by chance, and it met one over 0.1 eV below the usual search's lowest in none of those cases. In one its lowest site was 0.4 eV (15%) higher.", "In 5 random cases on sheets, a wider cell changed barriers by a mean of 0.01 eV (2% of their mean size) and at most 0.02 eV, and adsorption energies by a mean of 0.03 eV (1% of their mean size) and at most 0.08 eV. In 1 case the larger cell gave no barrier."], "meanings": "An adsorption energy is from the clean slab and the free atom, and is negative where the atom binds. A barrier for hopping is the highest saddle on the lowest route that was found from the adatom's lowest site to a copy of it, less that site's energy. A structure counts as rearranged, and not as a site, if an atom of the slab has left its place, or if the adatom lies over 2 Å below where it would touch the slab from above (by covalent radii).", "doubts": ["Some of these results are doubtful; see the notes after them."], "energies_eV": {"barrier for hopping, in the easiest direction": {"r²SCAN+rVV10": 1.544, "rev-vdW-DF2": 1.496, "PBEsol": 1.423, "HSE06": 1.578}, "adsorption energy": {"r²SCAN+rVV10": -3.718, "rev-vdW-DF2": -4.093, "PBEsol": -4.402, "HSE06+D3(BJ)": -3.511}, "adsorption energy in the rearranged structure": {"r²SCAN+rVV10": -3.765}}, "agreement_between_methods": ["The barrier for hopping spans 0.155 eV among these 4 methods, or 10% of their mean size.", "The adsorption energy spans 0.891 eV among these 4 methods, or 23% of their mean size.", "They agree on the sign of each energy that more than one of them gives."], "routes_in_r²SCAN+rVV10": {"barrier for hopping, in the easiest direction": "Routes of this height span the whole plane. On the corrected potential one of them has 3 moves, of 1.9, 1.9 and 2.1 Å, and advances by (1.8, -3.1) Å."}, "sites_and_saddles_in_r²SCAN+rVV10": {"lowest site": {"nearest_neighbours_A": "1 S at 1.71, 1 Hf at 2.09, 1 Hf at 2.13", "height_over_the_clean_slab's_outermost_atom_A": -0.26, "most_displaced_atom_of_the_slab": "S, by 0.92 Å, with its neighbours 1 O at 1.71, 1 Hf at 2.57, 1 Hf at 2.59 Å", "adatom's_Bader_charge_e": -1.21, "adatom's_Hirshfeld_moment_muB": 0.0, "highest_filled_and_lowest_empty_level_at_the_sampled_k_points_from_the_vacuum_eV": {"r²SCAN+rVV10": [-6.7, -5.04], "HSE06+D3(BJ)": [-7.01, -4.84]}, "atoms_around_the_adatom_A": "O 0.00 0.00 0.00; S -0.83 -1.30 0.73; Hf -0.42 1.64 -1.23; Hf 1.18 -1.54 -0.88; S 1.35 0.45 -2.60; S 1.36 2.68 0.22; S 3.16 -0.50 0.33; Hf -2.43 -1.71 -1.24; S -2.26 0.44 -2.54; S -2.27 2.58 0.24; S -0.47 -2.60 -2.53; Hf 3.14 1.55 -1.22; S 1.33 -3.82 0.31"}, "saddle of the hop": {"energy_over_the_lowest_site_eV": 1.544, "place": "0.5 Å from a bond's middle", "nearest_neighbours_A": "1 S at 1.52", "height_over_the_clean_slab's_outermost_atom_A": 1.32, "most_displaced_atom_of_the_slab": "S, by 0.11 Å", "adatom's_Bader_charge_e": -1.16, "adatom's_Hirshfeld_moment_muB": 0.0, "highest_filled_and_lowest_empty_level_at_the_sampled_k_points_from_the_vacuum_eV": {"r²SCAN+rVV10": [-6.55, -5.4], "HSE06+D3(BJ)": [-6.93, -5.24]}, "adatom's_rough_share_of_the_motion_along_the_path": 0.64, "atoms_around_the_adatom_A": "O 0.00 0.00 0.00; S 0.00 -0.66 -1.37; Hf 0.00 1.56 -2.73; S -1.82 2.57 -1.32; S 1.82 2.57 -1.32; Hf -1.89 -1.61 -2.83; Hf 1.89 -1.61 -2.83; S -3.61 -0.56 -1.32; S 3.61 -0.56 -1.32"}, "other site 1": {"energy_over_the_lowest_site_eV": 1.457, "place": "the site above S", "nearest_neighbours_A": "1 S at 1.50", "height_over_the_clean_slab's_outermost_atom_A": 1.45, "most_displaced_atom_of_the_slab": "Hf, by 0.11 Å", "adatom's_Bader_charge_e": -1.19, "adatom's_Hirshfeld_moment_muB": 0.0, "highest_filled_and_lowest_empty_level_at_the_sampled_k_points_from_the_vacuum_eV": {"r²SCAN+rVV10": [-6.44, -5.52]}, "atoms_around_the_adatom_A": "O 0.00 0.00 0.00; S 0.00 0.00 -1.50; Hf 0.00 2.14 -2.99; Hf -1.85 -1.07 -2.99; Hf 1.86 -1.07 -2.99; S -1.79 3.11 -1.47; S -3.59 -0.01 -1.47; S 1.79 3.11 -1.47; S -1.80 -3.11 -1.47; S 1.80 -3.11 -1.47; S 3.59 -0.01 -1.47"}, "rearranged structure": {"energy_over_the_lowest_site_eV": -0.047, "place": "beneath the surface", "nearest_neighbours_A": "1 S at 1.71, 1 Hf at 2.17, 1 Hf at 2.24, 1 Hf at 2.25", "height_over_the_clean_slab's_outermost_atom_A": -0.75, "most_displaced_atom_of_the_slab": "S, by 0.90 Å", "adatom's_Bader_charge_e": -1.24, "adatom's_Hirshfeld_moment_muB": 0.0, "highest_filled_and_lowest_empty_level_at_the_sampled_k_points_from_the_vacuum_eV": {"r²SCAN+rVV10": [-6.64, -4.94]}, "atoms_around_the_adatom_A": "O 0.00 0.00 0.00; S -0.81 0.46 1.44; Hf 1.63 -0.94 -1.07; Hf -0.31 2.17 -0.46; Hf -2.04 -0.82 -0.46; S 1.48 1.31 -2.20; S -0.40 -1.95 -2.20; S -2.10 1.21 -1.97; S 3.27 0.09 0.58; S 1.55 -2.88 0.58; S 1.57 3.26 0.81; S -2.04 -3.00 0.80; Hf 3.33 2.24 -0.77; Hf -0.28 -4.01 -0.77; S -2.19 3.41 0.82; S -4.05 0.19 0.82"}}, "clean_surface": {"band_edges_on_a_Γ_centred_3x3_mesh_from_the_vacuum_eV": {"r²SCAN+rVV10": [-6.71, -5.08], "HSE06+D3(BJ)": [-7.02, -4.89]}, "the_same_at_the_k_points_of_the_adatom's_runs,_which_can_miss_the_edges": {"r²SCAN+rVV10": [-6.71, -5.08], "HSE06+D3(BJ)": [-7.02, -4.89]}}, "free_atom": {"moment_muB": {"r²SCAN+rVV10": 2.0, "rev-vdW-DF2": 2.0, "PBEsol": 2.0, "HSE06+D3(BJ)": 2.0}}, "notes_on_the_results": {"doubts": ["The search met a structure in which the atom has gone beneath the surface, or displaced or reacted with its atoms, and which is 0.05 eV lower in r²SCAN+rVV10. So any barriers are those of a metastable adatom, and the barrier to that structure, which wasn't calculated, may be lower.", "In r²SCAN+rVV10 a path between sites that is lower than the hop leads down into a rearranged structure, on the corrected potential. It wasn't counted as a hop, so the atom may well sink or react before it hops, and no rates are given."]}, "run_times": ["r²SCAN+rVV10 scan of a sheet's lattice constant in the DFT code (3 atoms): 15 s on 8 vCPUs (AMD EPYC).", "r²SCAN+rVV10 relaxation of a clean slab (48 atoms): 100 s on 16 vCPUs (AMD EPYC).", "search for sites and paths on the learned potential PET-MAD-S v1.6.0 (49 atoms): 75 s on 8 vCPUs (Intel Xeon).", "r²SCAN+rVV10 single points that steer the search in the DFT code, 5 runs (49 atoms): 96 to 306 s each on 16 vCPUs (AMD EPYC, Intel Xeon).", "search for sites and paths on the learned potential PET-MAD-S v1.6.0, corrected to the DFT points so far, 3 runs (49 atoms): 199 to 295 s each on 8 vCPUs (AMD EPYC).", "r²SCAN+rVV10 points that settle a minimum, and its search for lower states, in the DFT code, 4 runs (49 atoms): 209 to 706 s each on 16 vCPUs (AMD EPYC).", "r²SCAN+rVV10 points that settle a saddle, and its search for lower states, in the DFT code, 2 runs (49 atoms): 404 to 468 s each on 16 vCPUs (AMD EPYC).", "r²SCAN+rVV10 single point of a clean slab, with the search for lower states, in the DFT code (48 atoms): 295 s on 16 vCPUs (Intel Xeon).", "r²SCAN+rVV10 states of a free atom in the DFT code (1 atoms): 51 s on 8 vCPUs (AMD EPYC).", "r²SCAN+rVV10 single point of a clean slab, for its band edges, in the DFT code (48 atoms): 9 s on one H200.", "r²SCAN+rVV10 single points for the adatom's vibrations in the DFT code, 2 runs (49 atoms): 181 to 273 s each on 16 vCPUs (Intel Xeon).", "rev-vdW-DF2 scan of a sheet's lattice constant in the DFT code (3 atoms): 22 s on 8 vCPUs (AMD EPYC).", "rev-vdW-DF2 relaxation of a clean slab, 2 runs (48 atoms): 21 to 74 s each on 16 vCPUs (AMD EPYC).", "rev-vdW-DF2 single point of a clean slab, with the search for lower states, in the DFT code (48 atoms): 80 s on 16 vCPUs (AMD EPYC).", "rev-vdW-DF2 states of a free atom in the DFT code (1 atoms): 38 s on 8 vCPUs (AMD EPYC).", "rev-vdW-DF2 points that settle a minimum, and its search for lower states, in the DFT code (49 atoms): 166 s on 16 vCPUs (AMD EPYC).", "rev-vdW-DF2 points that settle a saddle, and its search for lower states, in the DFT code, 2 runs (49 atoms): 244 to 649 s each on 16 vCPUs (Intel Xeon).", "PBEsol scan of a sheet's lattice constant in the DFT code (3 atoms): 12 s on 8 vCPUs (AMD EPYC).", "PBEsol relaxation of a clean slab, 2 runs (48 atoms): 11 to 49 s each on 16 vCPUs (AMD EPYC).", "PBEsol single point of a clean slab, with the search for lower states, in the DFT code (48 atoms): 58 s on 16 vCPUs (AMD EPYC).", "PBEsol states of a free atom in the DFT code (1 atoms): 16 s on 8 vCPUs (AMD EPYC).", "PBEsol points that settle a minimum, and its search for lower states, in the DFT code (49 atoms): 308 s on 16 vCPUs (Intel Xeon).", "PBEsol points that settle a saddle, and its search for lower states, in the DFT code, 2 runs (49 atoms): 224 to 250 s each on 16 vCPUs (AMD EPYC, Intel Xeon).", "HSE06+D3(BJ) single point of a clean slab, with the search for lower states, in the DFT code (48 atoms): 1,281 s on 32 vCPUs (AMD EPYC 9755).", "HSE06+D3(BJ) states of a free atom in the DFT code (1 atoms): 41 s on 8 vCPUs (AMD EPYC).", "HSE06+D3(BJ) single point of a clean slab, for its band edges, in the DFT code (48 atoms): 13 s on one H200.", "HSE06+D3(BJ) single points, with the search for lower states, in the DFT code (49 atoms): 57 s on one H100."]}